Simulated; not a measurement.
{"formula": "Cd2SnGeP4", "space_group": "I-4", "property": "point defect", "of": {"defect": "O on P's site"}, "method": {"name": "r²SCAN supercell at one k-point, searched from several starting structures in PBEsol, corrected for its size, and set against HSE06's band edges", "program": "VASP 6.6.1, with our DFT code for the band edges and the permittivity, and pydefect 0.10.1 for the correction", "known_error": "Twenty donors' levels were 0.15 eV from measured ones on average, but the seven deeper than 0.1 eV were 0.4 off and the worst 1.4; formation energies were 0.5 eV off for Schottky and Frenkel pairs, nearly all in halides, and a like calculation of neutral oxygen vacancies was 0.8 eV off."}, "notes": ["Charges from +1 to −1 were calculated, in a supercell of 48 atoms whose images lie 10.8 Å apart. There, at one mean-value k-point, away from Γ, VASP relaxed eleven defect structures with PBEsol, and then, with r²SCAN, the best at each charge that the defect held. A relaxation stops, often at its first step in the second functional, once it is predicted to gain under 4 meV more in the first or 8 meV in the second, and that gain is counted. One that runs out of steps may have up to 50 meV left. The size correction (after Kumagai and Oba) uses a static permittivity of 13.4.", "O₂ is taken as no richer than at 1000 K and 1 bar, and all else is at 0 K.", "Only the nearest neighbours are listed, so longer bonds may be left out."], "caution": "Some of these results are doubtful; see the notes after them.", "values": {"host_band_gap_eV": 1.4, "stable_charges": [1, -1], "further_charges_may_be_stable": true, "transition_levels": [{"charges": "+1/-1", "above_valence_band_eV": 0.86, "below_conduction_band_eV": 0.54}], "formation_energy_with_fermi_level_at_valence_band_top_eV": {"+1": 1.06, "-1": 2.78}, "formation_energy_with_fermi_level_in_mid_gap_eV": 1.76, "growth_for_these_energies": {"favours_the_defect": "most", "chemical_potentials_from_elements_at_0_K_eV": {"O": -3.24, "P": -0.32}, "in_equilibrium_with": ["elemental Ge", "solid CdGeP₂ from the Materials Project", "solid Cd₃P₂ from the Materials Project", "solid Cd₂P₂O₇ from the Materials Project"]}}, "structure": {"cell": {"a": 5.845, "c": 11.227}, "sites": [["Cd", "2a", 0, 0, 0], ["Cd", "2c", 0, 0.5, 0.25], ["Sn", "2b", 0, 0, 0.5], ["Ge", "2d", 0, 0.5, 0.75], ["P", "8g", 0.2293, 0.2649, 0.6309]], "relaxed_in": "r²SCAN", "starting_structure": "a calculated one from the Open Quantum Materials Database"}, "ground_state": {"method": "r²SCAN", "program": "our DFT code", "energy_above_hull_meV_per_atom": 4, "magnetic_order": "none"}, "notes_on_the_results": {"notes": ["Aligned by the mean electrostatic potential, HSE06's valence-band top lies 0.25 eV below r²SCAN's, and its conduction-band bottom 0.13 eV above r²SCAN's, whose gap is 1.02 eV with the supercell's settings. These values leave out spin–orbit coupling, which hardly changes the ground state's gap. Unless it is said below, a deep level stays put while those edges move, so its depth changes by that edge's shift.", "The level (+1/−1) takes more than one electron at once, but there the charge 0 lies 0.06 eV higher with its electron self-trapped (and its self-interaction taken out), so near that a negative U isn't shown.", "At a charge of +1, it has 1 Ge at 1.88 Å and 1 Sn at 2.12 Å, where P had 1 Ge at 2.34 Å, 1 Sn at 2.52 Å and 2 Cd at 2.56 to 2.59 Å (of which 2 Cd are now 2.77 to 3.40 Å away), and lies 0.5 Å off the site. At a charge of −1, it has 1 Ge at 1.80 Å and 2 Cd at 2.30 to 2.33 Å, where P had 1 Ge at 2.34 Å, 1 Sn at 2.52 Å and 2 Cd at 2.56 to 2.59 Å (of which 1 Sn is now 2.94 Å away), and lies 0.8 Å off the site.", "These energies put the crystal 4 meV per atom above its competing phases of other formulas, which is within the functional's error, so it is taken as level with them, which narrows the chemical potentials' range or fixes them.", "The following capture's numbers are only for information, and aren't settled, since one of its two states is never stable. At a charge of 0 the defect can capture a hole from the valence-band top, which frees 0.92 eV. The atoms then move, by 5.0 amu^½ Å in mass-weighted distance, and give 0.33 eV to phonons, so the emission peaks at 0.60 eV. Of that relaxation, 0.04 eV is the correction for the cell's size, mostly for the ions' polarisation beyond it. The motion and its forces are only those within the cell. By the forces that set off that motion, the phonons' mean energy is 29 meV, and so the Huang–Rhys factor is 11. That makes the band 0.23 eV wide at half its height in the cold, and 0.32 eV at 300 K. The two states' parabolas cross 0.27 eV up, which is the classical barrier to capture without light. Any error in HSE06's gap passes into these energies. This capture is at the level (+1/0), 0.92 eV above the valence-band top and 0.47 eV below the conduction-band bottom. That isn't among the levels above, since the state at a charge of 0 misses being stable by 0.06 eV where it comes nearest. In that state the electron traps itself. 27% of its orbital is on one Sn, with 18% in all on two P and 11% on one O nearby. The Sn's bond to O, of 2.12 Å, lengthens by 0.15 Å, and its 3 bonds to P, of 2.53 to 2.56 Å, lengthen by 0.06 Å.", "With the Fermi level at the valence-band top, the formation energy is 1.99 eV at a charge of 0. By these runs that charge is never stable.", "The remaining notes are on the crystal's structure and ground state.", "At its size, the gap in r²SCAN is typically 20 to 40% too narrow, by our tests, and can be under half the real one."]}, "run_times": {"this_property": ["Our DFT code, r²SCAN single point (8 atoms, 4×4×4 k-mesh): 6 s on 4 vCPUs (Intel Xeon 6975P-C).", "Our DFT code, HSE06 single point with band energies (8 atoms, 75 k-points, bands at 3 k-points): 63 s on 16 vCPUs (AMD EPYC).", "Our DFT code, r²SCAN single point with band energies (8 atoms, 5×5×5 k-mesh, bands at 4 k-points): 11 s on 4 vCPUs (AMD EPYC).", "Our DFT code, r²SCAN DFPT Γ-point phonons, permittivity and Born charges with their ground state (8 atoms, 128 k-points, further k-points of its own for the field's response): 97 s on 16 vCPUs (AMD EPYC).", "pydefect, finite-size charge corrections, 14 runs: 2 to 3 s each on 4 vCPUs (Intel Xeon), summing to 31 s.", "Its runs, timed or not, include those on the perfect crystal, and any on an element, but not those behind its hull of competing phases."]}}